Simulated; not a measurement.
{"formula": "ScZr2Al", "space_group": "P4/mmm", "property": "optical response and colour of a metal", "method": {"name": "r²SCAN", "program": "dft", "known_error": "In our tests on 21 metals, its reflectance near 633 nm missed the measured one by 4 percentage points in the median, but by 19 to 28 in copper, TiN and AuAl₂, and in an earlier test by 38 in VN."}, "notes": ["The spectrum is that of independent particles, without local fields or spin–orbit coupling. The free electrons' damping isn't calculated, but taken as 0.1 eV. The transitions between bands are smeared by 0.1 eV, and their lifetimes, which would smooth peaks and dips, are left out.", "A reflectance is a flat surface's at normal incidence, and the colour is that of its mirror reflection in daylight. They and ε are means over polarisations. The film is free-standing and has that mean ε, and the sunlight is AM1.5G. The sphere is far smaller than the wavelength, and a value for a range is a mean over photon energy.", "The lowest plasmon is taken as the first energy at which ε₁ rises through zero with an ε₂ under 2, or under 5 if that zero is sharp. The strongest peak of energy loss can lie far higher. Over 8 eV ε₁ often grazes zero, so the plasmon can be many eV wide, and another zero could have counted. Its energy hasn't been tested against measurement."], "structure": {"cell": {"a": 4.377, "c": 4.381}, "sites": [["Sc", "1a", 0, 0, 0], ["Zr", "2e", 0, 0.5, 0.5], ["Al", "1c", 0.5, 0.5, 0]], "relaxed_in": "r²SCAN", "starting_structure": "a calculated one from the Alexandria database"}, "values": {"unscreened_plasma_energy_of_free_electrons_eV": 3.55, "polarisation_of_plasmon_and_onset": "none, as they are those of the mean ε", "lowest_plasmon_eV": 15.55, "interband_onset_eV": null, "reflectance_percent": {"450 nm": 56, "550 nm": 59, "633 nm": 64, "650 nm": 64}, "permittivity_at_633_nm": {"ε1": -7.8, "ε2": 24}, "interband_ε2": {"0.5 eV": 64, "0.75 eV": 51, "1 eV": 39, "1.25 eV": 35, "1.5 eV": 32, "2 eV": 22, "3 eV": 11, "5 eV": 5.7}, "plasmonic_quality_−ε1/ε2_at_633_nm": 0.33, "colour_CIELAB": {"L*": 82, "a*": 2, "b*": 5, "C*": 5}, "sunlight_absorbed_by_an_opaque_piece_percent": 38, "daylight_through_a_10_nm_film_percent": 23, "width_of_hyperbolic_range_eV": 0.0, "absorption_of_a_small_sphere_in_water_um2_per_um3": {"400 to 700 nm": 17, "700 to 1350 nm": 4.1}, "mean_interband_ε2_from_800_to_2500_nm": 43}, "ground_state": {"method": "r²SCAN", "program": "dft", "energy_above_hull_meV_per_atom": 32, "magnetic_order": "none"}, "notes_on_the_results": {"notes": ["The free electrons' plasma energy is 3.55 eV (3.5 across c and 3.6 along c). The mean ε₁ first rises through zero at 6.04 eV, but with an ε₂ of 5.8 that is too damped to count as a plasmon. The lowest zero that is sharp, or has little loss, is the plasmon at 15.55 eV.", "Up to 8 eV, the mean ε₂ of the transitions between bands has local peaks of 14 at 3.4 eV and 8.0 at 6.5 eV. It is already over 1 at 0.3 eV, the lowest energy that is looked at, so no onset is given. A clear window, in which it stays under 1 just above the plasmon, is looked for only where the plasmon lies under 5 eV.", "Between 0.5 and 5 eV, a small sphere of it in water absorbs with its most prominent peak at 4.76 eV, where its cross-section for each volume is 93 μm² per μm³ and ε is −2.5 + 4.7i for the polarisation that absorbs most. The sphere's plasmon needs ε₁ near −3.5 and a small ε₂.", "From 0.72 eV to 1.88 eV, ε₁ is negative for one polarisation and positive for another, and that is the widest of several such stretches. But to count as hyperbolic it has to be larger in size than ε₂ in both, and no such range is 0.05 eV wide. Within that stretch it comes nearest at 1.59 eV, where ε is −9.2 + 33i across c and 7.7 + 28i along c."]}, "run_times": {"this_property": ["r²SCAN single point with independent-particle optics (4 atoms, 686 k-points, 60 bands, k·p interpolation between the k-points): 26 s on 4 vCPUs (AMD EPYC)."]}}